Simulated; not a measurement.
{"formula": "SrLaAlS4", "space_group": "P2_1/m", "property": "electronic permittivity and Born charges", "method": {"name": "HSE06 perturbation theory, with the ions held, on the structure from r²SCAN", "program": "dft", "known_error": "In our tests of HSE06 on 19 crystals without moments, the electronic permittivity was typically 2% from the measured one, and at worst 35% too low."}, "notes": ["The indices and the reflectance, at normal incidence, hold well below the gap and above the vibrations, and the polarisability is by Clausius and Mossotti's relation. A single permittivity is a mean over directions, and the single index and the reflectance follow from the mean electronic permittivity. The principal indices are listed lowest first, and the birefringence is their spread.", "Tensors have x along a and y in the plane of a and b, and a Born tensor is that of the atom at its site's listed position, with a row for each direction of the field. An element's sites are numbered in the structure's order.", "The remaining notes are on the crystal's structure and ground state.", "The gap in r²SCAN is typically 20 to 30% too narrow, by our tests."], "caution": "Some of these results are doubtful; see the notes after them.", "structure": {"cell": {"a": 6.668, "b": 6.667, "c": 8.18, "beta": 107.58}, "sites": [["Sr", "2e", 0.2366, 0.25, 0.434], ["La", "2e", 0.2776, 0.25, 0.9466], ["Al", "2e", 0.7327, 0.25, 0.8066], ["S", "2e", 0.9214, 0.25, 0.0832], ["S", "2e", 0.9314, 0.25, 0.6327], ["S", "4f", 0.4969, 0.0035, 0.246]], "relaxed_in": "r²SCAN", "starting_structure": "a calculated one from the Alexandria database"}, "values": {"electronic_permittivity": 4.87, "refractive_index": 2.21, "principal_refractive_indices": [2.162, 2.212, 2.243], "birefringence": 0.082, "reflectance_below_the_gap": 0.142, "electronic_polarisability_Å3_per_formula_unit": 23.3, "electronic_permittivity_tensor": [[5.03, 0, -0.05], [0, 4.89, 0], [-0.05, 0, 4.68]], "born_charges_e": [{"site": "Sr", "mean": 2.8, "tensor": [[2.46, 0, -0.05], [0, 2.46, 0], [-0.22, 0, 3.46]]}, {"site": "La", "mean": 3.75, "tensor": [[4.33, 0, -0.22], [0, 3.68, 0], [0.06, 0, 3.24]]}, {"site": "Al", "mean": 2.17, "tensor": [[2.63, 0, 0.12], [0, 2.05, 0], [-0.16, 0, 1.84]]}, {"site": "S1", "mean": -2.22, "tensor": [[-2.47, 0, -0.28], [0, -2.0, 0], [-0.29, 0, -2.2]]}, {"site": "S2", "mean": -2.19, "tensor": [[-2.67, 0, 0.23], [0, -1.55, 0], [0.38, 0, -2.34]]}, {"site": "S3", "mean": -2.16, "tensor": [[-2.14, 0.24, 0.1], [0.31, -2.32, 0.19], [0.12, 0.15, -2.0]]}]}, "ground_state": {"method": "r²SCAN", "program": "dft", "energy_above_hull_meV_per_atom": 28, "magnetic_order": "none"}, "notes_on_the_results": {"notes": ["The structure's stability wasn't tested in HSE06. In r²SCAN a vibration at Γ is imaginary, at 58i cm⁻¹."]}, "run_times": {"this_property": ["HSE06 single point (14 atoms, 18 k-points): 20 s on 16 vCPUs (Intel Xeon).", "HSE06 DFPT permittivity and Born charges with their ground state (14 atoms, 18 k-points, further k-points of its own for the field's response): 1.7 min on 32 vCPUs (Intel Xeon).", "Together these used 60 vCPU-minutes."]}}